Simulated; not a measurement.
{"formula": "NaTl2NpTe4", "space_group": "P2/m", "property": "band gap", "method": {"name": "HSE06, without phonons or spin–orbit coupling", "program": "dft", "known_error": "In our tests HSE06 left no gap in two magnets that are measured to have one of about 1 eV or more."}, "notes": ["The calculation keeps the crystal's symmetry, so it could miss a gap that needs orbitals or charges to order, or atoms to pair.", "The remaining notes are on the crystal's structure and ground state.", "A partly filled 5f shell has several states in r²SCAN, and a calculation can end in one that is up to 0.1 eV per atom above the lowest, with another gap and another ranking of the magnetic orders. In our tests, r²SCAN's volumes for metals with moments on uranium, plutonium or americium ran from 6% too small to 15% too large.", "The ground state's moments on neptunium are the spins alone, without the orbital moments that spin–orbit coupling brings. The real moments on neptunium, and their order, may be quite different, and in many such metals they vanish.", "DFT can miss strong correlation in the 5f bands of neptunium, so the real states at the Fermi level may be quite different.", "r²SCAN+rVV10 can give a metal moments that are too large, or that the real one lacks, and can choose the wrong order."], "caution": "Some of these results are doubtful; see the notes after them.", "values": {"band_gap_eV": 0.0}, "structure": {"cell": {"a": 7.957, "b": 4.405, "c": 8.058, "beta": 107.87}, "sites": [["Na", "1a", 0, 0, 0], ["Tl", "1f", 0, 0.5, 0.5], ["Tl", "1g", 0.5, 0, 0.5], ["Np", "1e", 0.5, 0.5, 0], ["Te", "2m", 0.2682, 0, 0.7734], ["Te", "2n", 0.271, 0.5, 0.2467]], "relaxed_in": "r²SCAN+rVV10", "starting_structure": "a calculated one from the Alexandria database"}, "ground_state": {"method": "r²SCAN+rVV10", "program": "dft", "energy_above_hull_meV_per_atom": 86, "band_gap_eV": 0.0, "band_gap_with_spin_orbit_eV": 0.0, "magnetic_order": "antiferromagnetic"}, "notes_on_the_results": {"notes": ["HSE06's state is the lower of two that were found with the d or f orbitals filled differently, by 3 meV per atom."]}, "run_times": {"this_property": ["HSE06 single point with band energies, 2 runs (16 atoms, 32 k-points, bands at 9 k-points, spin-polarised): 21 to 65 min each on 32 vCPUs (Intel Xeon).", "PBEsol+U single point, 3 runs (16 atoms, 6 k-points, spin-polarised): 26 to 98 s each on 4 vCPUs (Intel Xeon), summing to 3.4 min.", "PBEsol+U search for the lowest filling of the orbitals (16 atoms, 6 k-points, spin-polarised, light settings): 75 s on 4 vCPUs (Intel Xeon).", "Together these used 46 vCPU-hours."]}}